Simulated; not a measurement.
{"formula": "Y3Ti3O8Se2", "space_group": "P2_1/m", "property": "Bader charges", "method": {"name": "r²SCAN+U (U = 1.4 eV on Ti), with Bader's analysis of the density", "program": "our DFT code", "known_error": "In our tests on over 100 crystals, our DFT code's and VASP's mean charges of an element differed by 0.01 e in the median, and by about 0.3 e at most, in perchlorates, where our DFT code's match a calculation with all the electrons."}, "notes": ["Sites are numbered by element in the order of the structure's list, and are given only where an element's atoms differ by 0.05 e or more.", "A Bader charge is not an oxidation state: in a salt it's usually smaller, and in an alloy it also counts how the atoms share the space.", "Our own script averages the atoms' charges, and gives any maximum of the density on a bond between two like atoms of a non-metal or metalloid to those atoms.", "The remaining notes are on the crystal's structure and ground state.", "r²SCAN+U can choose the wrong magnetic order, or give one to a crystal that really has none.", "A U can give moments to a compound with one d electron that really has none, as it does the metal SrVO₃, and VO₂, whose ions really pair."], "structure": {"cell": {"a": 9.756, "b": 3.81, "c": 13.23, "beta": 110.52}, "sites": [["Y", "2e", 0.0464, 0.25, 0.1604], ["Y", "2e", 0.4114, 0.25, 0.5908], ["Y", "2e", 0.5841, 0.25, 0.9162], ["Ti", "2e", 0.6816, 0.25, 0.2275], ["Ti", "2e", 0.8039, 0.25, 0.6012], ["Ti", "2e", 0.946, 0.25, 0.4017], ["O", "2e", -0.0003, 0.25, 0.5727], ["O", "2e", 0.1805, 0.25, 0.4286], ["O", "2e", 0.3642, 0.25, 0.7657], ["O", "2e", 0.552, 0.25, 0.0804], ["O", "2e", 0.6063, 0.25, 0.5299], ["O", "2e", 0.7364, 0.25, 0.3875], ["O", "2e", 0.8737, 0.25, 0.2405], ["O", "2e", 0.883, 0.25, 0.7461], ["Se", "2e", 0.1632, 0.25, 0.9847], ["Se", "2e", 0.3868, 0.25, 0.2543]], "relaxed_in": "r²SCAN+U (U = 1.4 eV on Ti)", "starting_structure": "a guess, made by putting other elements into another crystal's structure, and relaxing or resizing it with learned potentials"}, "values": {"mean_charges_e": {"Y": 2.17, "Ti": 2.23, "O": -1.32, "Se": -1.34}, "charges_of_unlike_sites_e": {"Y1": 2.15, "Y2": 2.22, "Y3": 2.15, "Ti1": 2.3, "Ti2": 2.33, "Ti3": 2.07, "O1": -1.33, "O2": -1.33, "O3": -1.34, "O4": -1.37, "O5": -1.29, "O6": -1.36, "O7": -1.25, "O8": -1.28, "Se1": -1.37, "Se2": -1.31}, "mean_basin_volumes_Å3": {"Y": 13.2, "Ti": 7.5, "O": 13.1, "Se": 31.5}}, "ground_state": {"method": "r²SCAN+U", "program": "our DFT code", "energy_above_hull_meV_per_atom": 0, "magnetic_order": "antiferromagnetic"}, "run_times": {"this_property": ["Our DFT code, r²SCAN+U single point with Bader charges (32 atoms, 84 k-points, spin-polarised): 3.6 min on 16 vCPUs (Intel Xeon)."]}}